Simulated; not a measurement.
{"formula": "Ba3(BO3)2", "space_group": "Pnnm", "property": "band gap", "method": {"name": "HSE06, without phonons or spin–orbit coupling, but for the values that name the coupling", "program": "dft", "known_error": "In our tests on crystals other than halides to which it gave 4 to 6 eV, HSE06 missed 14 measured band gaps by 0.4 eV on average, nearly always too narrow, and 28 edges of absorption by as much, either way."}, "caution": "The crystal's structure or ground state is in some doubt; see the notes after the results.", "structure": {"cell": {"a": 5.157, "b": 7.095, "c": 10.273}, "sites": [["Ba", "2a", 0, 0, 0], ["Ba", "4f", 0, 0.5, 0.1887], ["B", "4g", 0.4762, 0.2661, 0], ["O", "4g", 0.2648, 0.6849, 0], ["O", "8h", 0.1534, 0.7327, 0.3831]], "relaxed_in": "r²SCAN", "starting_structure": "a calculated one from the Materials Project"}, "values": {"band_gap_eV": 4.73, "gap_type": "direct", "valence_top_at": "Γ", "conduction_bottom_at": "Γ", "least_direct_gap_eV": 4.73, "band_gap_with_spin_orbit_eV": 4.73}, "ground_state": {"method": "r²SCAN", "program": "dft", "energy_above_hull_meV_per_atom": 71, "band_gap_eV": 3.67, "magnetic_order": "none"}, "notes_on_the_results": {"notes": ["Spin–orbit coupling doesn't change the gap in r²SCAN on this structure, and so is taken not to change HSE06's.", "The remaining notes are on the crystal's structure and ground state.", "The crystal lies 71 meV per atom above another structure of this formula, one from our own calculations in space group C2/c."]}, "run_times": {"this_property": ["HSE06 single point with band energies (22 atoms, 18 k-points, bands at 6 k-points): 40 s on 16 vCPUs (Intel Xeon).", "r²SCAN+SOC single point with band energies (22 atoms, 36 k-points, with a search for the band edges over many further k-points): 54 s on 16 vCPUs (Intel Xeon).", "Together these used 25 vCPU-minutes.", "Of these, the runs added for a study of the band edges with spin–orbit coupling (methods run: r²SCAN+SOC) used 14 vCPU-minutes.", "A calculation may also rest on runs that weren't added for it."]}}